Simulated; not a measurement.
{"formula": "FeRh2Zn", "space_group": "P4/mmm", "property": "magnetic moments under pressure", "method": {"name": "r²SCAN, from cells of slightly less and more volume with the shape and atoms relaxed, at 0 K", "program": "dft", "known_error": "In our tests of r²SCAN on three strongly magnetic metals, the net moment's fall with pressure was within 12% of the measured one in two of them, but three times too small in YFe₂, and in 29 crystals whose d ln m/d ln V was 1 or more, another meta-GGA found no magnetic order in half, and typically differed by a factor of two in the rest."}, "notes": ["The remaining notes are on the crystal's structure and ground state.", "r²SCAN can give a metal moments that are too large, or that the real one lacks, and can choose the wrong order."], "structure": {"cell": {"a": 2.993, "c": 5.946}, "sites": [["Fe", "1a", 0, 0, 0], ["Rh", "2h", 0.5, 0.5, 0.2459], ["Zn", "1b", 0, 0, 0.5]], "relaxed_in": "r²SCAN", "starting_structure": "a calculated one from the Open Quantum Materials Database"}, "values": {"log_moment_slope_with_log_volume": 0.33, "hydrostatic_bulk_modulus_GPa": 207}, "ground_state": {"method": "r²SCAN", "program": "dft", "energy_above_hull_meV_per_atom": 0, "magnetic_order": "ferromagnetic"}, "notes_on_the_results": {"notes": ["With 2% less and more volume (steps of 0.02 in ln V), and the shape and atoms relaxed, in the same magnetic order, the pressure changes by +4.34 and −3.93 GPa, which is a bulk modulus of 207 GPa. Each 1% of volume changes a by 0.31% and c by 0.37%.", "The integral of the spin density's size, which is 1.28 μB per atom, changes by −0.66% when squeezed and by +0.66% when stretched, so d ln m/d ln V is 0.33. The net moment changes by −0.014 and +0.015 μB per formula unit."]}, "run_times": {"this_property": ["r²SCAN relaxation in a fixed cell, 5 runs (4 atoms, 3,872 k-points, spin-polarised): from 15 s (1 step) to 22 s (3 steps) on 16 vCPUs (Intel Xeon), summing to 84 s."]}}